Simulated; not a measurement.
{"formula": "Li4Ba3As4", "space_group": "Immm", "property": "Bader charges", "method": {"name": "r²SCAN, with Bader's analysis of the density", "program": "our DFT code", "known_error": "In our tests on over 100 crystals, our DFT code's and VASP's mean charges of an element differed by 0.01 e in the median, and by about 0.3 e at most, in perchlorates, where our DFT code's match a calculation with all the electrons."}, "notes": ["Sites are numbered by element in the order of the structure's list, and are given only where an element's atoms differ by 0.05 e or more.", "A Bader charge is not an oxidation state: in a salt it's usually smaller, and in an alloy it also counts how the atoms share the space.", "Our own script averages the atoms' charges, and gives any maximum of the density on a bond between two like atoms of a non-metal or metalloid to those atoms."], "caution": "The crystal's structure or ground state is in some doubt; see the notes after the results.", "structure": {"cell": {"a": 4.717, "b": 7.209, "c": 15.751}, "sites": [["Li", "8l", 0, 0.3051, 0.3216], ["Ba", "2a", 0, 0, 0], ["Ba", "4j", 0.5, 0, 0.3689], ["As", "4h", 0, 0.1724, 0.5], ["As", "4i", 0, 0, 0.2127]], "relaxed_in": "r²SCAN", "starting_structure": "a measured one from the Crystallography Open Database"}, "values": {"mean_charges_e": {"Li": 0.86, "Ba": 1.25, "As": -1.81}, "charges_of_unlike_sites_e": {"Ba1": 1.31, "Ba2": 1.23, "As1": -1.37, "As2": -2.24}, "mean_basin_volumes_Å3": {"Li": 4.1, "Ba": 27.7, "As": 42.1}}, "ground_state": {"method": "r²SCAN", "program": "our DFT code", "energy_above_hull_meV_per_atom": 0, "magnetic_order": "none"}, "notes_on_the_results": {"notes": ["The remaining notes are on the crystal's structure and ground state.", "In r²SCAN, a gap as narrow as this crystal's is often half the real one, or less."]}, "run_times": {"this_property": ["Our DFT code, r²SCAN single point with Bader charges (11 atoms, 135 k-points): 16 s on 4 vCPUs (AMD EPYC)."]}}